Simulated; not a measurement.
{"material": "amorphous SiO₂/largely crystalline HfO₂ with an oxide layer of 50% Nb and 50% Zr", "family": "dipole layers between amorphous silica and largely crystalline hafnia", "design": {"dopant": "Nb", "codopant": "Zr", "share": 50}, "added_cations_1e14_per_cm2": {"Nb": 3.63, "Zr": 3.63}, "method": "Learned potentials made this structure. NEP89 quenched the two films, and PET-MAD relaxed them, and then, with every mass set to 25 u, melted the middle of the stack at 5000 K, held it at 3200 K for 4.5 ps, cooled it to 1400 K in 9 ps and then to 100 K, and relaxed it. r²SCAN at 500 eV (PAW, Γ point, dipole correction) then relaxed it for up to 12 steps, towards 0.12 eV/Å. Atoms tagged 0 stayed where the potentials put them, and those tagged 2 moved as one body. The undoped stacks' and crystalline oxides' values were calculated beforehand in the DFT code, with the same PAW files. A threshold shift is the vacuum step of a blank, which is the same stack with a layer of HfO₂, less this stack's.", "check_against_measurements": "This method missed its check: for six elements, differences between mean shifts were 0.32 V off, where 0.25 was allowed and predicting no change gives 0.44. That supports a large change's direction, and not its size. The other quantities are unchecked. No measured shift was compared for Nb. No measured shift was compared for Zr.", "limits": "There is no silicon channel, gate metal or fixed charge, and the layer was put at the interface by hand. The potentials have no explicit long-range electrostatics. PET-MAD's energies favour large dipoles more than r²SCAN's do, so it probably exaggerates differences between layers. The slab's free faces can set its gap. The melt's height is fixed by an assumed volume for each oxide, which the added thickness mostly repeats.", "note": "This is one small glass. Its step scatters from glass to glass by 0.6 to 1.2 V, depending on the layer, so only the mean of many is a prediction. A state's shares are as the DFT code divides it among the atoms, and another division would give other shares.", "zero_of_the_shifts": "The blank only adds HfO₂ to HfO₂, which should shift nothing, yet its vacuum step lies 0.26 ± 0.05 V from that of the stack with no layer, for an unknown cause. So the zero of these shifts is unsure by about that much, and those from the blank were mostly more negative than the measured ones. This layer's mean shift is negative from the blank and positive from the stack with no layer, so the calculation doesn't show which way it moves a threshold.", "threshold_shift_of_all_cells_V": {"mean": -0.132, "standard_error": 0.067, "cells": 126, "mean_from_the_stack_with_no_layer": 0.133}, "r2SCAN": {"vacuum_step_hafnia_less_silica_eV": -1.7, "slab_gap_eV": 3.005, "highest_filled_state_shares": {"O": 0.94, "Si": 0.0, "Hf": 0.05, "Zr": 0.0, "Nb": 0.0}, "lowest_empty_state_shares": {"O": 0.32, "Si": 0.01, "Hf": 0.01, "Zr": 0.03, "Nb": 0.64}, "threshold_shift_V": 0.609, "largest_force_left_eV_per_angstrom": 0.111, "dopants": {"Nb": {"effective_coordination_number": 4.33, "oxygen_bond_angstrom": 1.91, "share_of_its_oxygens_on_Si": 0.31, "share_of_its_oxygens_on_Hf": 0.31}, "Zr": {"effective_coordination_number": 5.0, "oxygen_bond_angstrom": 2.061, "share_of_its_oxygens_on_Si": 0.3, "share_of_its_oxygens_on_Hf": 0.4}}, "Si_O_Si_bridges": 42, "oxygens_on_one_Si": 12, "O_O_bonds": 0}, "structure_from_the_learned_potentials": {"cell_angstrom": [10.5, 10.5, 30.0], "elements": "O O O Si O O Si Si O O O O O O Si O O Si Si O O O Si O O Si Si Si Si O O O Si Si O O O O O O O O O Si O Si O O O O O O Si Si Si O Si O Si O Si O O Si O Si Si O O O O O O O Hf Hf O O O Hf O O O Hf O Hf Hf O O O O Hf O Hf O O Hf O Hf O Hf O O Hf O Hf O O O O O O Hf O O O O Hf Hf Hf O O O O O Hf O Hf O O O Hf Hf Hf O O Hf O Hf O O O O O Zr O Nb Nb O O O Zr Zr Nb O O O O O O O O O O O Nb O O Zr O", "tags": "01010100010011000111100111110000001010000111001100110011100000001111001121211112211112222111111121111222212212222111221122211112121121122122112111111111111111111111111111", "positions_angstrom": [[1.491, 1.993, 9.012], [3.75, 2.084, 10.456], [9.067, 2.102, 5.507], [9.006, 7.534, 11.155], [9.126, 8.83, 7.664], [10.05, 7.72, 9.938], [10.117, 4.784, 8.388], [3.852, 3.66, 6.675], [1.049, 8.034, 7.731], [5.806, 0.706, 14.982], [8.272, 7.332, 5.664], [5.706, 0.946, 8.233], [7.396, 1.969, 10.143], [0.325, 10.116, 9.275], [5.2, 6.271, 7.29], [8.322, 10.027, 5.469], [3.523, 3.583, 8.236], [0.731, 0.965, 10.068], [3.147, 1.424, 11.842], [2.737, 2.645, 12.837], [6.459, 9.342, 12.203], [2.605, 4.09, 5.763], [10.39, 8.672, 8.667], [9.804, 10.275, 14.119], [5.161, 8.677, 10.11], [8.429, 1.897, 11.407], [6.611, 8.882, 10.68], [0.864, 4.73, 11.119], [1.323, 4.971, 6.138], [8.034, 4.657, 5.86], [4.728, 7.453, 6.284], [4.507, 6.543, 8.737], [7.152, 0.854, 8.985], [3.943, 8.838, 6.58], [2.854, 7.781, 10.547], [4.949, 4.838, 6.586], [2.177, 4.141, 10.421], [9.481, 3.463, 7.684], [6.614, 1.457, 5.788], [8.233, 0.871, 7.766], [0.058, 4.29, 5.398], [7.378, 9.962, 9.765], [1.764, 0.687, 11.291], [3.968, 7.93, 9.39], [1.112, 4.947, 7.766], [1.286, 8.006, 6.118], [9.905, 1.648, 10.757], [0.24, 3.341, 19.352], [4.82, 10.1, 6.153], [6.773, 6.34, 7.551], [10.182, 4.722, 9.981], [7.49, 7.521, 10.602], [9.26, 3.594, 6.067], [5.319, 1.043, 6.643], [2.759, 2.944, 9.492], [6.626, 8.332, 17.354], [9.893, 0.552, 15.593], [9.29, 6.03, 7.749], [9.034, 8.709, 6.04], [0.013, 8.662, 5.39], [8.076, 6.075, 6.667], [2.578, 8.879, 5.73], [1.52, 6.485, 5.641], [8.101, 0.973, 6.143], [4.115, 0.343, 12.544], [2.229, 7.382, 11.982], [8.464, 9.798, 13.212], [9.169, 8.767, 12.187], [3.565, 8.89, 8.159], [4.25, 2.17, 6.247], [1.517, 8.636, 12.759], [8.214, 3.299, 12.247], [6.934, 5.39, 23.903], [9.379, 0.792, 19.011], [4.222, 5.627, 24.003], [2.524, 8.715, 20.034], [7.118, 3.779, 20.554], [9.698, 8.403, 18.758], [3.375, 9.296, 14.768], [4.338, 1.725, 24.043], [8.246, 0.276, 24.045], [1.028, 10.051, 20.439], [6.764, 0.813, 18.118], [8.736, 7.693, 20.462], [4.97, 2.755, 16.853], [7.003, 7.318, 23.217], [1.44, 3.583, 22.434], [5.3, 7.34, 24.436], [0.02, 3.508, 24.023], [0.539, 10.029, 16.224], [1.239, 7.104, 20.648], [9.031, 4.0, 16.429], [9.083, 8.202, 16.355], [6.614, 1.821, 16.345], [8.313, 1.383, 21.664], [1.574, 7.65, 15.463], [9.596, 9.098, 23.838], [3.981, 7.222, 20.114], [4.031, 5.153, 19.961], [5.498, 5.816, 18.573], [0.882, 1.434, 19.569], [8.062, 8.076, 24.61], [8.349, 6.2, 22.072], [9.212, 5.127, 23.597], [5.729, 1.974, 22.61], [4.309, 1.234, 19.495], [2.752, 2.134, 22.961], [4.932, 5.414, 22.188], [2.425, 1.83, 18.188], [2.368, 5.04, 23.44], [3.017, 0.016, 24.202], [8.521, 9.031, 22.128], [6.424, 3.896, 22.455], [0.289, 5.94, 17.543], [3.217, 9.323, 21.901], [9.217, 5.835, 19.578], [10.295, 6.787, 24.083], [4.211, 8.954, 23.673], [5.648, 8.033, 19.154], [7.706, 1.807, 19.722], [4.669, 3.675, 24.518], [5.53, 0.035, 24.163], [8.057, 3.314, 23.501], [2.307, 4.511, 20.879], [7.937, 5.641, 16.933], [7.387, 5.143, 18.938], [2.775, 1.246, 20.662], [9.423, 1.819, 23.38], [4.535, 3.268, 19.456], [0.244, 0.37, 23.99], [6.03, 0.891, 20.518], [8.277, 9.66, 17.934], [6.866, 0.134, 22.537], [0.728, 5.232, 19.599], [1.816, 8.288, 18.148], [2.915, 7.368, 23.899], [1.725, 0.238, 22.47], [3.769, 5.713, 15.988], [1.332, 6.845, 22.691], [5.836, 8.789, 22.27], [0.407, 1.858, 21.771], [0.086, 5.114, 21.987], [0.874, 8.814, 22.806], [4.232, 9.628, 19.124], [1.237, 2.932, 14.108], [7.512, 9.091, 14.351], [0.396, 7.725, 17.146], [3.526, 7.115, 14.979], [8.448, 0.473, 16.3], [1.64, 0.859, 14.214], [8.003, 3.259, 18.114], [3.216, 3.525, 17.276], [7.357, 7.391, 15.628], [1.545, 9.584, 14.44], [9.185, 6.146, 11.981], [10.027, 4.601, 14.714], [7.686, 3.213, 15.345], [0.311, 3.95, 12.438], [2.604, 5.071, 18.509], [10.264, 2.132, 15.571], [3.28, 6.778, 13.112], [5.338, 7.773, 14.894], [7.666, 5.897, 14.173], [8.119, 0.743, 12.513], [1.206, 6.21, 11.65], [8.836, 4.804, 13.234], [6.956, 6.831, 20.18], [7.384, 9.145, 19.693], [5.284, 9.792, 13.81], [2.159, 3.617, 15.631]]}, "structure_after_r2SCAN": {"cell_angstrom": [10.5, 10.5, 30.0], "elements": "O O O Si O O Si Si O O O O O O Si O O Si Si O O O Si O O Si Si Si Si O O O Si Si O O O O O O O O O Si O Si O O O O O O Si Si Si O Si O Si O Si O O Si O Si Si O O O O O O O Hf Hf O O O Hf O O O Hf O Hf Hf O O O O Hf O Hf O O Hf O Hf O Hf O O Hf O Hf O O O O O O Hf O O O O Hf Hf Hf O O O O O Hf O Hf O O O Hf Hf Hf O O Hf O Hf O O O O O Zr O Nb Nb O O O Zr Zr Nb O O O O O O O O O O O Nb O O Zr O", "tags": "01010100010011000111100111110000001010000111001100110011100000001111001121211112211112222111111121111222212212222111221122211112121121122122112111111111111111111111111111", "positions_angstrom": [[1.491, 1.993, 9.012], [3.809, 2.053, 10.35], [9.067, 2.102, 5.507], [9.015, 7.462, 11.121], [9.126, 8.83, 7.664], [10.066, 7.671, 9.907], [10.117, 4.784, 8.388], [3.852, 3.66, 6.675], [1.049, 8.034, 7.731], [6.047, 0.89, 14.8], [8.272, 7.332, 5.664], [5.706, 0.946, 8.233], [7.408, 1.964, 10.129], [0.351, 10.096, 9.298], [5.2, 6.271, 7.29], [8.322, 10.027, 5.469], [3.523, 3.583, 8.236], [0.759, 0.959, 10.064], [3.266, 1.411, 11.755], [2.992, 2.678, 12.746], [6.545, 9.304, 12.157], [2.605, 4.09, 5.763], [10.39, 8.672, 8.667], [9.999, 10.347, 13.913], [5.114, 8.614, 10.19], [8.47, 1.927, 11.368], [6.612, 8.832, 10.636], [0.87, 4.696, 11.117], [1.323, 4.971, 6.138], [8.034, 4.657, 5.86], [4.728, 7.453, 6.284], [4.507, 6.543, 8.737], [7.152, 0.854, 8.985], [3.943, 8.838, 6.58], [2.762, 7.714, 10.429], [4.949, 4.838, 6.586], [2.196, 4.122, 10.419], [9.481, 3.463, 7.684], [6.614, 1.457, 5.788], [8.233, 0.871, 7.766], [0.058, 4.29, 5.398], [7.333, 9.928, 9.706], [1.821, 0.726, 11.28], [3.952, 7.916, 9.375], [1.112, 4.947, 7.766], [1.286, 8.006, 6.118], [9.932, 1.646, 10.716], [0.508, 3.49, 19.046], [4.82, 10.1, 6.153], [6.773, 6.34, 7.551], [10.196, 4.714, 9.979], [7.504, 7.483, 10.542], [9.26, 3.594, 6.067], [5.319, 1.043, 6.643], [2.764, 2.936, 9.473], [6.87, 8.501, 17.17], [10.106, 0.659, 15.361], [9.29, 6.03, 7.749], [9.034, 8.709, 6.04], [0.013, 8.662, 5.39], [8.076, 6.075, 6.667], [2.578, 8.879, 5.73], [1.52, 6.485, 5.641], [8.101, 0.973, 6.143], [4.235, 0.324, 12.429], [2.266, 7.344, 11.908], [8.607, 9.826, 13.107], [9.232, 8.729, 12.112], [3.565, 8.89, 8.159], [4.25, 2.17, 6.247], [1.612, 8.646, 12.649], [8.252, 3.316, 12.192], [7.224, 5.541, 23.634], [9.629, 0.945, 18.724], [4.512, 5.778, 23.734], [2.774, 8.853, 19.744], [7.372, 3.922, 20.291], [9.93, 8.528, 18.475], [3.549, 9.335, 14.664], [4.629, 1.876, 23.774], [8.536, 0.427, 23.776], [1.314, 10.216, 20.14], [6.948, 1.059, 17.841], [9.032, 7.851, 20.212], [5.279, 3.066, 16.448], [7.294, 7.469, 22.948], [1.73, 3.734, 22.165], [5.591, 7.491, 24.167], [0.31, 3.658, 23.753], [0.71, 10.11, 16.037], [1.469, 7.261, 20.391], [9.47, 4.246, 16.355], [9.328, 8.245, 16.093], [6.918, 2.085, 16.06], [8.597, 1.539, 21.389], [1.748, 7.684, 15.255], [9.887, 9.249, 23.569], [4.244, 7.386, 19.896], [4.302, 5.329, 19.711], [5.765, 6.034, 18.34], [1.196, 1.592, 19.273], [8.353, 8.227, 24.341], [8.64, 6.351, 21.803], [9.503, 5.278, 23.328], [6.02, 2.125, 22.341], [4.589, 1.386, 19.203], [3.043, 2.285, 22.692], [5.223, 5.565, 21.919], [2.744, 1.981, 17.915], [2.658, 5.191, 23.171], [3.307, 0.167, 23.933], [8.812, 9.182, 21.859], [6.714, 4.047, 22.186], [0.459, 5.933, 17.25], [3.489, 9.468, 21.62], [9.484, 5.981, 19.336], [10.586, 6.938, 23.814], [4.502, 9.105, 23.403], [5.92, 8.224, 18.963], [7.965, 1.96, 19.446], [4.96, 3.826, 24.248], [5.82, 0.186, 23.894], [8.348, 3.465, 23.232], [2.591, 4.674, 20.618], [8.202, 5.784, 16.756], [7.634, 5.31, 18.721], [3.058, 1.423, 20.386], [9.714, 1.97, 23.111], [4.796, 3.452, 19.085], [0.535, 0.521, 23.721], [6.28, 1.044, 20.252], [8.53, 9.814, 17.694], [7.156, 0.285, 22.268], [0.992, 5.376, 19.354], [2.002, 8.317, 17.899], [3.206, 7.519, 23.629], [2.016, 0.389, 22.2], [3.977, 5.737, 15.774], [1.622, 6.996, 22.422], [6.127, 8.94, 22.0], [0.698, 2.016, 21.49], [0.37, 5.251, 21.705], [1.164, 8.965, 22.537], [4.453, 9.784, 18.833], [1.48, 2.988, 13.963], [7.669, 9.193, 14.283], [0.581, 7.761, 16.878], [3.715, 7.168, 14.8], [8.665, 0.615, 16.065], [1.85, 0.909, 14.064], [8.269, 3.423, 17.87], [3.533, 3.754, 17.02], [7.519, 7.457, 15.468], [1.73, 9.64, 14.281], [9.175, 6.087, 11.97], [10.189, 4.946, 14.594], [8.114, 3.477, 15.099], [0.358, 3.842, 12.401], [2.87, 5.287, 18.273], [10.509, 2.226, 15.346], [3.437, 6.816, 12.953], [5.501, 7.858, 14.78], [7.598, 5.964, 14.057], [8.164, 0.748, 12.445], [1.232, 6.147, 11.73], [8.807, 4.779, 13.306], [7.245, 7.008, 19.944], [7.668, 9.352, 19.467], [5.46, 9.894, 13.742], [2.243, 3.761, 15.54]]}, "run_times": ["melt and quench of 2 cells with the learned potential PET-MAD, 64 runs (170 atoms): 2,002 to 7,638 s each on 4 vCPUs (AMD EPYC, Intel Xeon).", "r²SCAN relaxation, 128 runs (170 atoms): 120 to 1,322 s each on 16 vCPUs (AMD EPYC, Intel Xeon).", "HSE06 single point, 4 runs (170 atoms): 693 to 792 s each on 16 vCPUs (AMD EPYC)."]}